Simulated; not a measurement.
{"formula": "CsKPb2Cl6", "space_group": "R3", "property": "Bader charges", "method": {"name": "r²SCAN+rVV10, with Bader's analysis of the density", "program": "our DFT code", "known_error": "In our tests on over 100 crystals, our DFT code's and VASP's mean charges of an element differed by 0.01 e in the median, and by about 0.3 e at most, in perchlorates, where our DFT code's match a calculation with all the electrons."}, "notes": ["A Bader charge is not an oxidation state: in a salt it's usually smaller, and in an alloy it also counts how the atoms share the space.", "Our own script averages the atoms' charges, and gives any maximum of the density on a bond between two like atoms of a non-metal or metalloid to those atoms.", "The values leave out spin–orbit coupling.", "The remaining notes are on the crystal's structure and ground state.", "Without spin–orbit coupling, the gap in r²SCAN+rVV10 of a halide of Tl or Pb is typically about 10% too narrow.", "With spin–orbit coupling a gap in r²SCAN+rVV10 is usually too narrow, so it needn't be nearer the real one than the gap without."], "values": {"mean_charges_e": {"Cs": 0.88, "K": 0.88, "Pb": 1.33, "Cl": -0.74}, "mean_basin_volumes_Å3": {"Cs": 40.8, "K": 22.3, "Pb": 24.0, "Cl": 36.2}}, "structure": {"cell": {"a": 7.867, "c": 18.864}, "sites": [["Cs", "3a", 0, 0, 0], ["K", "3a", 0, 0, 0.4754], ["Pb", "3a", 0, 0, 0.2534], ["Pb", "3a", 0, 0, 0.7588], ["Cl", "9b", 0.0161, 0.399, 0.5133], ["Cl", "9b", 0.0208, 0.5795, 0.0151]], "relaxed_in": "r²SCAN+rVV10", "starting_structure": "a calculated one from the Alexandria database"}, "ground_state": {"method": "r²SCAN+rVV10", "program": "our DFT code", "energy_above_hull_meV_per_atom": 42, "magnetic_order": "none"}, "notes_on_the_results": {"notes": ["The basins leave out 3% of the cell, where the density is under 0.001 electrons per bohr³."]}, "run_times": {"this_property": ["Our DFT code, r²SCAN+rVV10 single point with Bader charges (10 atoms, 5×5×5 k-mesh): 58 s on 4 vCPUs (Intel Xeon)."]}}